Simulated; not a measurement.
{"formula": "CdGaCl3", "space_group": "Pnma", "property": "relaxed structure and formation energy", "method": {"name": "r²SCAN+rVV10", "program": "dft"}, "notes": ["A learned potential took the relaxation's first steps, and DFT finished it. No distortion of lower symmetry was looked for, except any that an order of spins or orbitals brings, so the crystal may be unstable against one.", "The hull is built from a list of measured and predicted phases of these elements, in the same method. Most of those were relaxed by a learned potential and then loosely by DFT, which in a few left the potential's cell as it was.", "A label such as Cl1 counts that element's sites, in the structure's order.", "The formation energy is relative to hcp Cd, α-Ga and Cl₂ molecules.", "Our list of phases has no other structure of this formula, so none was compared.", "The gap of a halide in r²SCAN+rVV10 is typically 25 to 35% too narrow, by our tests."], "values": {"formation_energy_eV_per_atom": -1.169, "energy_above_hull_meV_per_atom": 66, "cohesive_energy_eV_per_atom": 2.83, "band_gap_eV": 3.22, "gap_is_direct": false, "least_direct_gap_eV": 3.28, "density_g_per_cm3": 3.85, "volume_Å3_per_atom": 24.87, "magnetic_order": "none", "dimensions_of_bonding": 3, "is_polar": false, "nearest_neighbours_Å": {"Cd–Cl": 2.57, "Ga–Cl": 2.78}, "neighbours": {"Cd": "6 Cl at 2.57 to 2.68 Å [CdCl₆ octahedron, angles 85 to 96°]", "Ga": "4 Cl (2 at 2.78, 1 at 3.08 and 1 at 3.10 Å) [GaCl₄, all to one side, with angles of 76, 79, 88 and 144°; 2 more Cl at 3.35 Å]", "Cl1": "3 Cd (1 at 2.66 and 2 at 2.68 Å) and 1 Ga at 3.10 Å", "Cl2": "2 Cd at 2.60 Å (96° apart) and 1 Ga at 3.08 Å", "Cl3": "1 Cd at 2.57 Å and 2 Ga at 2.78 Å"}, "shortest_distances_of_other_pairs_Å": {"Cd–Cd": 3.87, "Ga–Ga": 3.87}, "lowest_mixture_of_other_formulas": [{"formula": "CdCl2", "space_group": "R-3m", "share_of_atoms": 0.6, "formation_energy_eV_per_atom": -1.429, "structure_is_from": "the Materials Project"}, {"formula": "GaCl2", "space_group": "C2/m", "share_of_atoms": 0.3, "formation_energy_eV_per_atom": -1.258, "structure_is_by_analogy": true}, {"formula": "Ga", "share_of_atoms": 0.1}], "energy_above_that_mixture_meV_per_atom": 66}, "structure": {"cell": {"a": 9.016, "b": 3.874, "c": 14.244}, "sites": [["Cd", "4c", 0.1719, 0.25, 0.0512], ["Ga", "4c", -0.0142, 0.25, 0.6769], ["Cl", "4c", 0.0144, 0.25, 0.8935], ["Cl", "4c", 0.1612, 0.25, 0.4913], ["Cl", "4c", 0.3007, 0.25, 0.2125]], "relaxed_in": "r²SCAN+rVV10", "before_relaxation": {"source": "a calculated one from the Alexandria database", "space_group": "Pnma", "cell": {"a": 9.535, "b": 3.961, "c": 14.552}, "sites": [["Cd", "4c", 0.1672, 0.25, 0.0483], ["Ga", "4c", 0.0104, 0.25, 0.6712], ["Cl", "4c", 0.0105, 0.25, 0.896], ["Cl", "4c", 0.1688, 0.25, 0.4922], ["Cl", "4c", 0.292, 0.25, 0.2077]]}}, "notes_on_the_results": {"notes": ["Through its 6 Cl, Cd shares edges with 4 Cd and 2 Ga, and corners with 3 Ga. Through its 4 Cl, Ga shares edges with 2 Cd, and corners with 3 Cd and 2 Ga (Ga–Cl–Ga 88°).", "The GaCl₂ in the mixture lies 30 meV per atom below a measured form, which is in space group Pnna (COD 2107309).", "No moments survive from a start with parallel spins.", "The band gap is indirect, from Γ to a point near k = (0.02, 0, 0.47). At their nearest, the two edges' k-points lie 0.21 Å⁻¹ apart. The least direct gap lies at a point near k = (0, 0, 0.39). Here k is in the reciprocal axes of the conventional cell."], "on_the_method": {"known_error": "On compounds with a large volume per atom in our tests, it missed measured formation enthalpies by 0.06 eV per atom and volumes by 1.7% on average. Its competing phases and elements may have used any of our builds. Put on one zero, their energies agreed within 0.13 meV per atom in nine of ten, but about one magnetic run in fifty ended in another state."}}, "run_times": {"relaxation_and_ground_state": ["The learned potential PET-MAD, first guess at the structure, which DFT may not use (20 atoms): 10 s on 4 vCPUs (Intel Xeon).", "r²SCAN+rVV10 single point (20 atoms, 20 k-points, spin-polarised): 13 s on 4 vCPUs (AMD EPYC).", "r²SCAN+rVV10 relaxation, 2 runs (20 atoms): 7 s (84 k-points, 2 steps) and 13 s (20 k-points, 8 steps) on 16 vCPUs (AMD EPYC).", "r²SCAN+rVV10 single point with band energies, 3 runs (20 atoms, 20 k-points): from 6 s (bands at 30 k-points) to 19 s (bands at 92 k-points) on 16 vCPUs, summing to 36 s.", "Together these used 16 vCPU-minutes."]}}